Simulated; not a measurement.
{"formula": "Sr4Ta2O9", "space_group": "P6_3/m", "property": "point defect", "of": {"defect": "La on Sr's site", "site": ["Sr", "2b", 0, 0, 0]}, "method": {"name": "r²SCAN supercell at one k-point, searched from several starting structures in PBEsol, corrected for its size, and set against HSE06's band edges", "program": "VASP 6.6.1, with our DFT code for the band edges and the permittivity, our DFT code for the search for higher spins, and pydefect 0.10.1 for the correction"}, "notes": ["Charges from +1 to −1 were calculated, in a supercell of 90 atoms whose images lie 10.2 Å apart. There, at one mean-value k-point, away from Γ, VASP relaxed twelve defect structures with PBEsol, and then, with r²SCAN, the best at each charge that the defect held. A relaxation stops, often at its first step in the second functional, once it is predicted to gain under 4 meV more in the first or 8 meV in the second, and that gain is counted. One that runs out of steps may have up to 50 meV left. The size correction (after Kumagai and Oba) uses a static permittivity of 15 to 24 by axis. Of three sites it is on the one that is lowest at a charge of +1, by 0.37 and 0.37 eV in PBEsol. Its other charges were started only there, and on another site its levels may differ.", "Where La has a partly filled d or f shell, its levels are less sure, since r²SCAN misplaces such a shell.", "The remaining notes are on the crystal's structure and ground state.", "In a wide-gap oxide of Ti, V, Nb, Ta, Mo or W, the gap in r²SCAN is typically 0 to 15% below the measured edge of absorption, by our tests."], "caution": "Some of these results are doubtful; see the notes after them.", "values": {"host_band_gap_eV": 5.89, "stable_charges": [1, 0], "further_charges_may_be_stable": true, "transition_levels": [{"charges": "+1/0", "above_valence_band_eV": 4.78, "below_conduction_band_eV": 1.11, "kind": "electron localised at the defect"}], "formation_energy_with_fermi_level_at_valence_band_top_eV": {"+1": -4.14, "0": 0.64}, "formation_energy_with_fermi_level_in_mid_gap_eV": -1.2, "growth_for_these_energies": {"favours_the_defect": "most", "chemical_potentials_from_elements_at_0_K_eV": {"La": -1.82, "Sr": -1.11}, "in_equilibrium_with": ["elemental Ta", "solid Sr₆Ta₂O₁₁ (structure by analogy)", "solid Sr₅Ta₄O₁₅ from the Materials Project", "solid Sr₅La₆Ta₄O₂₄ (structure by analogy)"]}, "unpaired_electrons": {"+1": 0, "0": 1}, "capture_of_a_carrier": {"charge_before": 0, "captures": "hole", "zero_phonon_line_eV": 4.78, "relaxation_energy_eV": 1.2, "mean_phonon_energy_meV": 65, "huang_rhys_factor": 18.6, "classical_barrier_to_nonradiative_capture_eV": 2.67, "emission_peak_if_radiative_eV": 3.58, "emission_width_at_300_K_eV": 0.71}}, "structure": {"cell": {"a": 5.885, "c": 15.69}, "sites": [["Sr", "2a", 0, 0, 0.25], ["Sr", "2b", 0, 0, 0], ["Sr", "4f", "1/3", "2/3", 0.1375], ["Ta", "4f", "1/3", "2/3", 0.6548], ["O", "6h", 0.4495, 0.04, 0.25], ["O", "12i", 0.0823, 0.3506, 0.6029]], "relaxed_in": "r²SCAN", "starting_structure": "a calculated one from the Alexandria database"}, "ground_state": {"method": "r²SCAN", "program": "our DFT code", "energy_above_hull_meV_per_atom": 7, "magnetic_order": "none"}, "notes_on_the_results": {"notes": ["Aligned by the mean electrostatic potential, HSE06's valence-band top lies 0.75 eV below r²SCAN's, and its conduction-band bottom 0.26 eV above r²SCAN's, whose gap is 4.88 eV with the supercell's settings. These values leave out spin–orbit coupling, which narrows the ground state's gap by 0.03 eV. Unless it is said below, a deep level stays put while those edges move, so its depth changes by that edge's shift.", "At the level (+1/0) the electron is localised on a pair of Ta that were 2.99 Å apart. Its energy is taken from the orbital that it fills, in the distorted cell with that orbital empty, since r²SCAN would spread it out, and moves with the conduction-band bottom from r²SCAN to HSE06.", "At a charge of +1, it has 6 O at 2.40 Å, where Sr had 6 O at 2.47 Å. At a charge of −1, with two unpaired electrons and 75% of the atoms' spin on four Ta, it has 6 O at 2.36 to 2.44 Å, where Sr had 6 O at 2.47 Å. At a charge of 0 the defect has the localised electron. It is shared by two Ta, which close from 2.99 to 2.77 Å and hold 36% and 31% of its orbital.", "Where a closed shell's last filled and first empty orbitals lay close in energy and were at least partly localised, our DFT code relaxed it in r²SCAN both without spin and as a triplet. For the charge of −1, where they lay 0.52 eV apart, the triplet was then relaxed in VASP too, and there it lies 0.21 eV lower than the closed shell, and so takes its place. No state with opposed spins and no net moment was sought.", "At a charge of 0 the defect can capture a hole from the valence-band top, which frees 4.78 eV. The atoms then move, by 3.1 amu^½ Å in mass-weighted distance, and give 1.20 eV to phonons, so the emission peaks at 3.58 eV. Of that relaxation, 0.24 eV is the correction for the cell's size, mostly for the ions' polarisation beyond it. The motion and its forces are only those within the cell. By the forces that set off that motion, the phonons' mean energy is 65 meV, and so the Huang–Rhys factor is 19. That makes the band 0.66 eV wide at half its height in the cold, and 0.71 eV at 300 K. The two states' parabolas cross 2.7 eV up, which is the classical barrier to capture without light. Any error in HSE06's gap passes into these energies. Stiff modes rule the phonons' mean energy, so the Huang–Rhys factor is a lower bound. The hole is taken from its band's edge, though by this method it first traps itself in this crystal, by 0.87 eV, which would lower the zero-phonon line by as much. In our tests in GaN, this method's emission peaks were 0.15 to 0.9 eV too low.", "At a charge of −1, but for the move of the conduction-band bottom to HSE06's, electrons are bound hardly more deeply than in the perfect crystal, if at all, and may lie on the host. So that charge isn't counted. By this method an electron also traps itself in the perfect crystal, by 0.85 eV, so no more than the rest of its depth binds it to the defect. Whether a charge more negative than 0 is stable isn't known, since that turns on an energy that this method can't give.", "These numbers aren't settled, and are only for information. With the Fermi level at the valence-band top, the formation energy came out at 6.24 eV at a charge of −1. Counted from the valence-band top, the runs put the level (0/−1) at 5.60 eV.", "O₂ is taken as no richer than at 1000 K and 1 bar, and all else is at 0 K. With the Fermi level less than 4.14 eV above the valence-band top its energy is below zero, so it would form until it had pushed the Fermi level back.", "Each charge's spin was chosen at a k-point that splits degenerate levels, and in PBEsol unless another came close there or a triplet was run as above, so a higher one may be the true one. Only the nearest neighbours are listed, so longer bonds may be left out. In such a compound of Ta, HSE06's gap may be too wide as well as too narrow, and the levels' depths err with it. The edges' error also passes into the formation energies of charged states, and of those with a shallow or localised carrier.", "The remaining notes are on the crystal's structure and ground state.", "The crystal lies 7 meV per atom above another structure of this formula, one from Alexandria in space group P2_1/c."], "on_the_method": {"known_error": "Twenty donors' levels were 0.15 eV from measured ones on average, but the seven deeper than 0.1 eV were 0.4 off and the worst 1.4; formation energies were 0.5 eV off for Schottky and Frenkel pairs, nearly all in halides, and a like calculation of neutral oxygen vacancies was 0.8 eV off."}}, "run_times": {"this_property": ["Our DFT code, HSE06 single point with band energies (30 atoms, 32 k-points, bands at 2 k-points): 2.7 min on 16 vCPUs (AMD EPYC).", "Our DFT code, r²SCAN single point with band energies (30 atoms, 50 k-points, bands at 4 k-points): 17 s on 4 vCPUs (AMD EPYC).", "Our DFT code, r²SCAN DFPT Γ-point phonons, permittivity and Born charges with their ground state (30 atoms, 32 k-points, further k-points of its own for the field's response): 62 s on 16 vCPUs (AMD EPYC).", "pydefect, finite-size charge corrections, 17 runs: 2 to 5 s each on 4 vCPUs (AMD EPYC), summing to 44 s.", "Our DFT code, r²SCAN relaxation of a supercell's atoms, to compare its spins, 2 runs (90 atoms, 1 k-point): 2.5 min (3 steps) and 25 min (spin-polarised, 11 steps) on 4 vCPUs (Intel Xeon).", "Its runs, timed or not, include those on the perfect crystal, and any on an element, but not those behind its hull of competing phases."]}}